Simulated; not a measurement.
{"formula": "Rb3LiPu2O9", "space_group": "P-3m1", "property": "magnetic ordering temperature, exchange couplings and magnons", "method": {"name": "r²SCAN linear response, with a classical Monte Carlo", "program": "The DFT code and UppASD 6.0.2", "known_error": "Our tests had too few crystals with such spins to give its error."}, "notes": ["The spins are turned slightly, with all the electrons free to relax, and the energy is mapped on E = −Σ J e·e over pairs of unit vectors, so a positive J favours parallel spins.", "The response is on a k-mesh of 100 points, with 162 empty bands and a smearing of 0.05 eV.", "The response leaves out the U with which the crystal was relaxed.", "The Curie–Weiss temperature is much rougher than an ordering temperature, and can have the wrong sign where couplings compete.", "With the same couplings, quantum spins S would have mean-field and Curie–Weiss temperatures (S + 1)/S times as large as these classical ones.", "The remaining notes are on the crystal's structure and ground state.", "With spin–orbit coupling a gap in r²SCAN+U is usually too narrow, so it needn't be nearer the real one than the gap without.", "r²SCAN+U can choose the wrong magnetic order, or give one to a crystal that really has none."], "caution": "Some of these results are doubtful; see the notes after them.", "values": {"neel_temperature_K": null}, "structure": {"cell": {"a": 6.006, "c": 7.411}, "sites": [["Rb", "1a", 0, 0, 0], ["Rb", "2d", "1/3", "2/3", 0.3478], ["Li", "1b", 0, 0, 0.5], ["Pu", "2d", "1/3", "2/3", 0.8356], ["O", "3e", 0.5, 0, 0], ["O", "6i", 0.1817, 0.8183, 0.6881]], "relaxed_in": "r²SCAN+U (U = 1 eV on Pu)", "starting_structure": "a calculated one from the Alexandria database"}, "ground_state": {"method": "r²SCAN+U", "program": "dft", "energy_above_hull_meV_per_atom": 86, "magnetic_order": "antiferromagnetic"}, "notes_on_the_results": {"notes": ["Because of the f moments of Pu, none of the figures below is given as a value.", "In this calculation it is an insulator. Its spins are Pu 1.03 μB, with what they induce around them. Spin–orbit coupling is left out, and the functional describes the f moments of Pu badly, so what follows may be far from the truth.", "The chief couplings in meV, each with the first atom's number of such neighbours and how their spins lie: Pu–Pu −10.5 (3 at 4.24 Å, opposed), −0.25 (6 at 6.01 Å, parallel), −0.10 (3 at 6.06 Å, opposed).", "All of one atom's couplings add up to: Pu +30.4 meV. In such a sum each counts as positive where it favours this order. The model fades them out between 7 and 14 Å, and each sum is of the faded ones, though the chief couplings are given whole. In the model, parallel spins lie 32 meV per spin above this order, with the structure held.", "In the model this order is stable against every small turn, so no spiral, canting or other order lies lower.", "In a classical Monte Carlo (UppASD) it orders at 51 K, against 118 K in mean field. The Curie–Weiss temperature is −129 K for these classical spins.", "Magnons, by UppASD's linear spin-wave theory without anisotropy: their band is 58 meV wide, and long waves travel at 21 km/s in the fastest direction and 6.5 in the slowest.", "The remaining notes are on the crystal's structure and ground state.", "The ground state's moments on plutonium are the spins alone, without the orbital moments that spin–orbit coupling brings. The real moments on plutonium, and their order, may be quite different, or they may vanish."]}, "run_times": {"this_property": ["r²SCAN single point (15 atoms, 100 k-points, spin-polarised, light settings): 39 s on 4 vCPUs (Intel Xeon).", "r²SCAN single point with exchange couplings (15 atoms, 100 k-points, spin-polarised): 3.8 min on 16 vCPUs (Intel Xeon).", "UppASD, classical Heisenberg Monte Carlo temperature scan with the model's ground state and spin waves (2 spins and 95 couplings per cell, supercells of some thousands of spins): 31 s on 16 vCPUs (AMD EPYC).", "Together these used 71 vCPU-minutes."]}}